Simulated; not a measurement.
{"formula": "Tl2Au2ThTe4", "space_group": "C2/m", "property": "effective masses", "method": {"name": "r²SCAN+rVV10 without spin–orbit coupling or phonons, as the bare bands' conductivity masses, averaged over each edge's carriers at 300 K", "program": "The DFT code and BoltzTraP2 26.3.1", "known_error": "We have no test on the bands of thorium, whose masses depend strongly on the functional."}, "notes": ["A carrier's mass is the harmonic mean over directions.", "The distance to the next band is the least at one k-point, among the states within 0.1 eV of the edge.", "In reality an actinide's 5f bands are much changed by spin–orbit coupling and by correlation, which are left out, so the figures for any edge that is made of them are only a rough guide.", "Coordinates of k are in the reciprocal axes of the conventional cell.", "The remaining notes are on the crystal's structure and ground state.", "Without spin–orbit coupling, a narrow gap in r²SCAN+rVV10 of a compound of Sb, Te, Hg or Tl can be too wide as well as too narrow.", "With spin–orbit coupling a gap in r²SCAN+rVV10 is usually too narrow, so it needn't be nearer the real one than the gap without."], "caution": "Some of these results are doubtful; see the notes after them.", "structure": {"cell": {"a": 15.704, "b": 4.42, "c": 8.512, "beta": 109.84}, "sites": [["Tl", "4i", 0.1342, 0, 0.5778], ["Au", "4i", 0.3221, 0, 0.9979], ["Th", "2a", 0, 0, 0], ["Te", "4i", 0.2061, 0, 0.2172], ["Te", "4i", 0.4852, 0, 0.2531]], "relaxed_in": "r²SCAN+rVV10", "starting_structure": "a calculated one from the Alexandria database"}, "values": {"electron_mass_mₑ": 0.51, "electron_masses_by_direction_mₑ": {"at 12° from the normal to the ab plane": 0.38, "along b": 0.53, "at 12° from a": 0.73}, "electron_density_of_states_mass_mₑ": 1.2, "effective_density_of_conduction_states_at_300_K_per_cm3": 3.1e+19, "conduction_bottom_at": "Γ", "distance_to_the_next_conduction_band_eV": 0.46, "hole_mass_mₑ": 1.3, "hole_masses_by_direction_mₑ": {"along b": 0.67, "at 10° from [10−1]": 1.8, "at 25° from [101]": 3.7}, "hole_density_of_states_mass_mₑ": 1.6, "effective_density_of_valence_states_at_300_K_per_cm3": 4.9e+19, "valence_top_at": "Γ", "distance_to_the_next_valence_band_eV": 0.3}, "ground_state": {"method": "r²SCAN+rVV10", "program": "dft", "energy_above_hull_meV_per_atom": 36, "magnetic_order": "none"}, "notes_on_the_results": {"notes": ["With spin–orbit coupling the conduction bottom is at a point near k = (0.02, 0.36, −0.01), so the electrons' masses may differ from these."]}, "run_times": {"this_property": ["r²SCAN+rVV10 single point with band energies, 6 runs (9 atoms, 96 k-points): from 11 s (bands at 58 k-points) to 42 s (bands at 320 k-points) on 16 vCPUs, summing to 2.7 min.", "BoltzTraP2, band interpolation and Boltzmann transport (9 atoms, 4 bands, 706 irreducible k-points): 27 s on 4 vCPUs (AMD EPYC).", "Together these used 44 vCPU-minutes."]}}